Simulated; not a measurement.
{"material": "amorphous Si₃N₄", "defect": "Sc in place of Si", "method": "These results are calculated by density functional theory, in the hybrid HSE06 unless a key names another functional. The film is modelled by 6 periodic cells, with no surface, which were chosen from 32 for a low energy, a wide gap and few dangling bonds. First learned NEP potentials quenched them from the melt at about 20 K/ps and a chosen density, with springs against gas molecules, and the learned PET-MAD-S 1.6 annealed those. r²SCAN then aged each by keeping whichever of over 100 local disturbances lowered it, and r²SCAN+rVV10 relaxed it to zero stress. Plain r²SCAN then relaxed its atoms once more. Each site is a random Si atom of a cell. The film only relaxes about the defect, and isn't melted or annealed with it, so an impurity that was there during growth may be bonded otherwise. Our plane-wave PAW DFT code relaxed each charge at fixed volume and spin, first in r²SCAN (500 eV) from distorted starts and from the neighbouring charges' structures, and then in HSE06 (450 eV) from the best of those, at Γ. Spin–orbit coupling and zero-point motion are left out. Charged cells have Kumagai and Oba's correction, and vertical levels that of Gake et al., both in our own code, with the film's dielectric constants from perturbation theory in r²SCAN, at Γ in one to three of its cells.", "known_error": "In our tests, mostly on vacancies, H and main-group guests in oxides and nitrides, a site's thermodynamic level in HSE06 moved by 0.05 eV in VASP at the same structures (root mean square), by 0.2 in a cell four times as large, and by 0.2 with 60% more starts, which moved a mean of six sites by 0.1. Most hardly moved, and a few by 1 eV or more. Those starts moved HSE06's vertical levels by 0.4 eV, and formation energies in both HSE06 and r²SCAN by 0.2, apart from two sites in Si₃N₄. Where we compared them, HSE06's gaps of such cells lay from about 1.5 eV under measured ones (SiO₂ and AlN) to about 1 over (Nb₂O₅), so whether a level near an edge is in a real film's gap isn't settled.", "check_against_measurements": "We found no measured level of an identified defect in an amorphous nitride. In HSE06, eleven vertical levels in amorphous oxides were 0.9 eV from measured absorption, photoemission and detrapping energies (root mean square), which misses our bar of 0.6, though an absorption also has the attraction that these leave out. The error in a change was 1.2 eV, against 2.1 for predicting none. HSE06's thermodynamic levels in two silicate glasses failed against redox potentials in melts: under 80% of pairs were in order, and changes were worse than predicting none. A melt compensates each charge and these cells don't, and the errors follow the defect's charge, by about 1 eV for each unit.", "definitions": "A level is the Fermi level at which two relaxed charges are equal in energy, whatever barrier lies between them. A vertical level keeps the atoms of its first charge, and has no attraction between electron and hole. Each method's edges are its own highest filled and lowest empty levels of the same cell with nothing added. They can be tail states, and they and the film's own traps can lie on the miscoordinated atoms that a fast quench leaves. U is the level at which a charge gains an electron less that at which it loses one. It is given only at sites where every carrier is on or beside the defect, and the spin on the Sc changes in both steps with no bond between anions made or broken, so its mean needn't be the difference of the mean levels. A carrier counts as spread if under about half of it lies in a sphere of 15 atoms' volume. So small a cell can't hold a shallow, hydrogen-like state. A state with no unpaired electron is spin-restricted. Each method has its own state of each charge, which is the lowest that it found, except that one with a spread carrier has to be 0.7 eV lower to count, and one with a carrier trapped elsewhere 0.5 eV. Charges that weren't tried can be lower, as the film itself can trap further carriers. A bond is any contact within 0.45 Å of the covalent radii's sum that no third atom bridges at over 80°. Formation energies have the Fermi level at the method's own valence edge, and exchange atoms with hcp Sc and Si. They leave out what the glass itself gained, where undoing the defect shows a gain. If the Sc held all the change, its formal valence would be the charge plus 4.", "charges_tried": ["0", "−1"], "sites": 6, "levels": [{"charges": "0/−1", "above_valence_edge_in_hse06_ev": {"mean": 0.7, "standard_deviation": 0.42, "sites": 6}, "below_conduction_edge_in_hse06_ev": {"mean": 3.51, "standard_deviation": 0.3, "sites": 6}, "above_valence_edge_by_site_in_hse06_ev": [0.52, 1.46, 0.77, 0.59, 0.64, 0.2], "above_valence_edge_where_all_carriers_are_on_or_beside_the_defect_in_hse06_ev": {"mean": 0.73, "standard_deviation": 0.65, "sites": 3}, "above_valence_edge_in_r2scan_ev": {"mean": 0.26, "standard_deviation": 0.31, "sites": 6}, "notes_on_hse06": ["At 3 of the 6 sites the spin changes on the atoms beside the Sc, and hardly on the Sc itself.", "At 3 of the 6 sites a carrier lies mainly on the film's atoms beyond the defect's first neighbours at charge 0, in a trap that the film has anyway or that the defect made."]}], "vertical_levels": [{"from_charge": "0", "to_charge": "−1", "above_valence_edge_in_hse06_ev": {"mean": 1.64, "standard_deviation": 0.62, "sites": 3}, "below_conduction_edge_in_hse06_ev": {"mean": 2.63, "standard_deviation": 0.44, "sites": 3}, "above_valence_edge_by_site_in_hse06_ev": [1.44, 2.34, null, null, null, 1.15], "notes_on_hse06": ["At 3 of the 6 sites there is no value, as a carrier lay away from the defect, the orbital nearest the gap wasn't the defect's, the changed state wasn't found on it, or a calculation failed. The mean leaves such sites out."]}, {"from_charge": "−1", "to_charge": "0", "above_valence_edge_in_hse06_ev": {"mean": 0.63, "sites": 1}, "below_conduction_edge_in_hse06_ev": {"mean": 3.85, "sites": 1}, "above_valence_edge_by_site_in_hse06_ev": [null, 0.63, null, null, null, null], "notes_on_hse06": ["At 5 of the 6 sites there is no value, as a carrier lay away from the defect, the orbital nearest the gap wasn't the defect's, the changed state wasn't found on it, or a calculation failed. The mean leaves such sites out."]}], "states_in_hse06": [{"charge": "0", "sites_by_where_its_carriers_lie": {"on or beside the defect": 3, "some trapped elsewhere in the film": 3}, "sites_where_it_is_the_lowest_of_the_charges_tried_somewhere_in_the_gap": 6, "sites_by_unpaired_electrons": {"1": 6}, "sites_by_element_with_most_spin": {"N": 6}, "the_guests_spin_and_bonds_are_of": "the 3 of these sites with no carrier elsewhere", "spin_on_the_added_Sc_where_the_state_has_unpaired_electrons": {"mean": 0.0, "standard_deviation": 0.01, "sites": 3}, "bonds_of_the_added_Sc": {"N": {"mean_number": 5.0, "mean_length_angstrom": 2.15}}, "formation_energy_in_r2scan_ev": {"mean": 0.44, "standard_deviation": 0.81, "sites": 6}}, {"charge": "−1", "sites_where_it_is_the_lowest_of_the_charges_tried_somewhere_in_the_gap": 6, "sites_by_unpaired_electrons": {"0": 6}, "bonds_of_the_added_Sc": {"N": {"mean_number": 5.0, "mean_length_angstrom": 2.15}}, "formation_energy_in_r2scan_ev": {"mean": 0.7, "standard_deviation": 0.89, "sites": 6}}], "film": {"cells": 6, "atoms_in_a_cell": {"N": 64, "Si": 48}, "atoms_of_all_its_cells_by_number_of_bonds_in_r2scan": {"N": {"2": 9, "3": 355, "4": 20}, "Si": {"4": 277, "5": 11}}, "density_in_r2scan_rvv10_g_per_cm3": 3.07, "static_dielectric_constant_in_r2scan": 8.51, "electronic_dielectric_constant_in_r2scan": 4.21, "gap_in_hse06_ev": 4.21, "gap_in_r2scan_ev": 3.29, "cells_found_to_trap_one_hole_stably_with_nothing_added_in_hse06": "6 of 6", "level_of_that_hole_above_valence_edge_in_hse06_ev": {"mean": 0.37, "standard_deviation": 0.08, "sites": 6}, "cells_found_to_trap_one_electron_stably_with_nothing_added_in_hse06": "6 of 6", "level_of_that_electron_above_valence_edge_in_hse06_ev": {"mean": 3.05, "standard_deviation": 0.23, "sites": 6}}, "run_times": ["a batch of r²SCAN relaxations in our DFT code, 41 runs (112 atoms): 10 to 372 s each on 16 vCPUs (AMD EPYC).", "a batch of HSE06 relaxations in our DFT code, 24 runs (112 atoms): 22 to 513 s each on 16 vCPUs (AMD EPYC).", "a batch of HSE06 single points in our DFT code, 3 runs (112 atoms): 22 to 77 s each on 16 vCPUs (AMD EPYC)."]}